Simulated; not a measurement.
{"formula": "Au8InGe2", "space_group": "C2/m", "property": "orbital make-up of the electronic states", "method": {"name": "r²SCAN, with Löwdin's projections of the states", "program": "our DFT code", "known_error": "In our tests on 61 crystals, our DFT code and VASP agreed within 0.05 eV on a centre and 1 point on a share nine times in ten, but another choice of orbitals often changes a share by 10 to 60% of itself, and typically moves a centre by 0.1 eV, or by 0.3 for an early metal's d and 0.7 for a metal's p."}, "notes": ["Our DFT code projects the states on free atoms' orbitals, made orthogonal by Löwdin's method, and our own script averages over energy, so counts and shares are approximate.", "A shell's centre is the mean energy of the middle 80% of its filled states, over all its element's atoms, and its marks are the means around their 10% and 90% points. Its count includes its share of the bonds, so a formally empty shell has one too.", "Energies are from the Fermi level, and states are counted down to −12 eV, or −17 for In 5s, In 5p, Ge 4s and Ge 4p. A shell may have gaps between its marks, so its centre is a mean and needn't be a level. Weight in a distant band can pull a mark far out, and the centre too.", "Densities of states are of both spins, and are converged to about 5%, except beside narrow peaks and in dips. Those at the Fermi level are averaged over about 0.1 eV, so beside a steep edge they take in its tail.", "The rest of the states lies in shells that aren't named, such as most elements' outer s, or in no orbital, as between the atoms. Most metals' empty p shells aren't projected on, so their neighbours' counts and shares take in part of that weight.", "These states are calculated without spin–orbit coupling, which would split Au 5d and In 5p."], "caution": "The crystal's structure or ground state is in some doubt; see the notes after the results.", "structure": {"cell": {"a": 18.298, "b": 3.467, "c": 6.751, "beta": 109.69}, "sites": [["Au", "4i", 0.0867, 0, 0.4222], ["Au", "4i", 0.1892, 0, 0.8695], ["Au", "4i", 0.3541, 0, 0.8462], ["Au", "4i", 0.4516, 0, 0.2762], ["In", "2a", 0, 0, 0], ["Ge", "4i", 0.2946, 0, 0.4114]], "relaxed_in": "r²SCAN", "starting_structure": "a calculated one from the Alexandria database"}, "values": {"filled_shells": {"Au 5d": {"electrons_per_atom": 9.7, "centre_eV": -4.64, "lower_mark_eV": -6.4, "upper_mark_eV": -2.9}, "In 5s": {"electrons_per_atom": 1.3, "centre_eV": -6.17, "lower_mark_eV": -9.0, "upper_mark_eV": -0.9}, "In 5p": {"electrons_per_atom": 2.3, "centre_eV": -4.41, "lower_mark_eV": -7.6, "upper_mark_eV": -0.8}, "Ge 4s": {"electrons_per_atom": 1.7, "centre_eV": -8.12, "lower_mark_eV": -11.5, "upper_mark_eV": -1.7}, "Ge 4p": {"electrons_per_atom": 2.7, "centre_eV": -4.18, "lower_mark_eV": -8.2, "upper_mark_eV": -0.7}}, "states_at_the_fermi_level_per_eV_per_atom": 0.28, "mean_states_per_eV_per_atom_in_ranges_from_the_fermi_level": {"−1.5 to 0 eV": 0.31, "−0.3 to 0 eV": 0.27, "0 to 0.3 eV": 0.3, "0 to 1.5 eV": 0.31}, "shares_at_the_fermi_level_percent": {"Ge 4p": 24, "Au 5d": 21, "In 5p": 9, "In 5s": 5, "Ge 4s": 5, "the rest": 36}, "states_at_the_fermi_level_per_eV_per_atom_of_its_element": {"Au 5d": 0.083, "In 5s": 0.16, "In 5p": 0.29, "Ge 4s": 0.074, "Ge 4p": 0.38}}, "ground_state": {"method": "r²SCAN", "program": "our DFT code", "energy_above_hull_meV_per_atom": 94, "magnetic_order": "none"}, "notes_on_the_results": {"notes": ["Within 1.5 eV of the Fermi level the density of states, per eV and atom and averaged over about 0.1 eV, is highest (0.37) at the lower end of that range. Within 1.5 eV of the Fermi level it is lowest (0.26) at −0.10 eV.", "The remaining notes are on the crystal's structure and ground state.", "Started from a learned potential's guess instead, DFT relaxes the crystal into another form, with space group C2/m and 20.03 Å³ per atom, which is 17 meV per atom lower, and which the energy above the hull doesn't count."]}, "run_times": {"this_property": ["Our DFT code, r²SCAN single point with density of states (11 atoms, 726 k-points, 3,971-point k-mesh for the density of states): 2.8 min on 16 vCPUs (Intel Xeon)."]}}